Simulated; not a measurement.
{"formula": "NiPd4Ag2", "space_group": "Cmmm", "property": "plasma frequency and Fermi velocity", "method": {"name": "r²SCAN", "program": "The DFT code and BoltzTraP2 26.3.1", "known_error": "In our tests on 28 metals, its plasma frequencies missed the measured ones by 13% in the median and were mostly too high, most of all in the magnets Fe and FeSn, at 1.7 and 2.6 times the measured."}, "notes": ["BoltzTraP2 interpolated the bands from 364 irreducible k-points. The sums over the Fermi surface are at 300 K, without spin–orbit coupling. The plasma frequency is Drude's, unscreened. All electrons are taken to have one mean free path λ, which isn't calculated. Correlations that make electrons heavier are left out.", "These are the figures of the magnetic order that is given, and can change much with that order.", "The remaining notes are on the crystal's structure and ground state.", "r²SCAN can give a metal moments that are too large, or that the real one lacks, and can choose the wrong order."], "caution": "The crystal's structure or ground state is in some doubt; see the notes after the results.", "structure": {"cell": {"a": 2.78, "b": 27.692, "c": 2.768}, "sites": [["Ni", "2a", 0, 0, 0], ["Pd", "4i", 0, 0.1317, 0], ["Pd", "4j", 0, 0.44, 0.5], ["Ag", "4j", 0, 0.2943, 0.5]], "relaxed_in": "r²SCAN", "starting_structure": "a calculated one from the Alexandria database"}, "values": {"plasma_frequency_eV": 6.15, "rms_fermi_velocity_1e5_m_per_s": 6.51, "resistivity_times_mean_free_path_1e-16_ohm_m2": 9.72, "lowest_plasma_frequency_eV": 5.33, "highest_plasma_frequency_eV": 6.52, "resistivity_times_mean_free_path_along_best_axis_1e-16_ohm_m2": 8.26, "resistivity_times_mean_free_path_along_worst_axis_1e-16_ohm_m2": 15.0, "spin_polarisation_of_current_percent": 22}, "ground_state": {"method": "r²SCAN", "program": "dft", "energy_above_hull_meV_per_atom": 44, "magnetic_order": "ferromagnetic", "kind_of_order_is_decided_in_this_method": false}, "notes_on_the_results": {"notes": ["The plasma frequency is 6.52 eV along a, 6.51 along c and 5.33 along b, with a root mean square of 6.15.", "The resistivity times λ is 8.26 × 10⁻¹⁶ Ω m² along c, 8.29 along a and 15.0 along b, with a harmonic mean of 9.72.", "The mean plasma frequency is 4.79 eV for the majority spin and 3.85 eV for the minority spin, which add in squares. In these sums the two spins have 0.16 and 0.36 states per eV and atom, with root-mean-square velocities of 9.10 and 4.90 × 10⁵ m/s. With one relaxation time, the current's spin polarisation is 22%, in favour of the majority spin.", "The remaining notes are on the crystal's structure and ground state.", "The magnetic order is undecided, since the lowest states are too close to rank with confidence."]}, "run_times": {"this_property": ["r²SCAN single point with band energies, 3 runs (7 atoms, 1,152 k-points, spin-polarised): from 21 s (bands at 147 k-points) to 36 s (bands at 364 k-points) on 16 vCPUs, summing to 81 s.", "BoltzTraP2, band interpolation and Boltzmann transport, 2 runs (7 atoms, 24 bands): 27 s (147 irreducible k-points) and 43 s (364 irreducible k-points) on 4 vCPUs (AMD EPYC).", "Together these used 26 vCPU-minutes."]}}